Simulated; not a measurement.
{"formula": "Hf2ZrNi4Sb4", "space_group": "I-42m", "property": "dielectric response", "method": {"name": "r²SCAN perturbation theory, at 0 K", "program": "dft"}, "notes": ["In our tests on crystals that have gaps under 1.5 eV and no Pb or Bi, the electronic permittivity was up to 40% off.", "The indices and the reflectance, at normal incidence, hold well below the gap and above the vibrations, and the polarisability is by Clausius and Mossotti's relation. A single permittivity is a mean over directions, and the single index and the reflectance follow from the mean electronic permittivity. The principal indices are listed lowest first, and the birefringence is their spread.", "Tensors have x along a and y in the plane of a and b, and a Born tensor is that of the atom at its site's listed position, with a row for each direction of the field. An element's sites are numbered in the structure's order.", "The listed frequencies are harmonic, at Γ and transverse, with each degenerate set given once. Stability away from Γ wasn't calculated.", "The static permittivity is for a cell that keeps its shape, so it leaves out any part from a piezoelectric strain.", "The values leave out spin–orbit coupling."], "caution": "Some of these results are doubtful; see the notes after them.", "structure": {"cell": {"a": 6.053, "c": 11.943}, "sites": [["Hf", "4d", 0, 0.5, 0.25], ["Zr", "2a", 0, 0, 0], ["Ni", "8i", 0.2399, 0.2399, 0.1298], ["Sb", "4c", 0, 0.5, 0], ["Sb", "4e", 0, 0, 0.2631]], "relaxed_in": "r²SCAN", "starting_structure": "a calculated one from the Open Quantum Materials Database"}, "values": {"static_permittivity": 21.3, "electronic_permittivity": 17.6, "ionic_permittivity": 3.7, "refractive_index": 4.19, "principal_refractive_indices": [4.156, 4.212, 4.212], "birefringence": 0.056, "reflectance_below_the_gap": 0.378, "electronic_polarisability_Å3_per_formula_unit": 44.2, "static_permittivity_tensor": [[21.5, 0, 0], [0, 21.5, 0], [0, 0, 20.9]], "electronic_permittivity_tensor": [[17.7, 0, 0], [0, 17.7, 0], [0, 0, 17.3]], "born_charges_e": [{"site": "Hf", "mean": 2.66, "tensor": [[2.55, 0.48, 0], [-0.48, 2.55, 0], [0, 0, 2.87]]}, {"site": "Zr", "mean": 2.57, "tensor": [[2.86, 0, 0], [0, 2.86, 0], [0, 0, 2.0]]}, {"site": "Ni", "mean": -3.01, "tensor": [[-3.02, 0.2, -0.06], [0.2, -3.02, -0.06], [-0.54, -0.54, -2.97]]}, {"site": "Sb1", "mean": 0.78, "tensor": [[1.14, 0, 0], [0, 0.61, 0], [0, 0, 0.57]]}, {"site": "Sb2", "mean": 1.29, "tensor": [[1.19, 0, 0], [0, 1.19, 0], [0, 0, 1.5]]}], "infrared_active_frequencies_cm-1": [95, 105, 109, 119, 158, 165, 185, 197, 207, 216, 220, 221, 234, 247], "permittivity_that_each_adds": [0.04, 0.02, 0.06, 0.0, 0.05, 0.02, 0.01, 0.1, 0.02, 0.27, 0.34, 1.28, 0.82, 0.69], "other_optical_frequencies_cm-1": [120, 136, 160, 202, 215, 225, 232], "highest_polar_longitudinal_frequency_cm-1": 258}, "ground_state": {"method": "r²SCAN", "program": "dft", "energy_above_hull_meV_per_atom": 0, "magnetic_order": "none"}, "notes_on_the_results": {"notes": ["The k-mesh may be coarse for the vibrations. It wasn't refined further, since a small error in their forces would change the static permittivity by under 4%.", "The least direct gap is only 1.09 eV in r²SCAN, whose gaps are usually too narrow, so the electronic permittivity and the figures that grow with it may be too large. In our tests r²SCAN's ε∞ was 7% above measurement in GaAs, but 29% in Cu₂O, whose band edge has d states.", "Of the 3.70 that the ions add to the mean permittivity, 1.28 comes from the vibration at 221 cm⁻¹ (kinetic energy 64% Ni, 21% Sb and 14% Hf), 0.82 from that at 234 cm⁻¹ (68% Ni and 23% Zr) and 0.69 from that at 247 cm⁻¹ (45% Ni, 34% Zr and 20% Sb). The lowest vibration that adds 0.1 or more is at 197 cm⁻¹ (48% Sb, 26% Ni and 23% Hf), and adds 0.10. The polar vibrations' mean frequency, weighted by what each adds and taken over inverse squares, is 219 cm⁻¹. That leaves out those under 109 cm⁻¹, which together add only 0.05.", "The lowest optical vibration's kinetic energy is 53% Sb and 43% Hf, and the highest one's 45% Ni, 34% Zr and 20% Sb.", "The remaining notes are on the crystal's structure and ground state.", "Without spin–orbit coupling, a narrow gap in r²SCAN of a compound of Sb, Te, Hg or Tl can be too wide as well as too narrow."], "on_the_method": {"known_error": "In our tests against measurements, in r²SCAN, electronic permittivities over 5, in transition metals' compounds, were typically 16% too high (12 crystals), and static ones from 20 to 40 were 16% off (20, mostly measured at room temperature)."}}, "run_times": {"this_property": ["r²SCAN DFPT Γ-point phonons, permittivity and Born charges with their ground state (11 atoms, 5×5×5 k-mesh, further k-points of its own for the field's response): 89 s on 16 vCPUs (AMD EPYC)."]}}